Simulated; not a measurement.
{"material": "amorphous Zn₅₄Hf₁₉In₁₆Ge₁₁ oxide", "family": "amorphous oxide semiconductors", "design": {"base": "Zn", "second": "In", "second_percent": 16, "third": "Ge", "third_percent": 11, "fourth": "Hf", "fourth_percent": 19}, "nominal_atomic_percent": {"Ge": 4.62, "Hf": 7.98, "In": 6.72, "O": 57.98, "Zn": 22.69}, "method": "One cell of this glass, which learned potentials quenched from the melt and DFT then relaxed. One cell's values scatter about the glass's. Springs kept the hot anions from pairing. So fast a quench leaves more disorder than a real glass has, and the composition may really crystallise or unmix. VASP then calculated the cells in r²SCAN+rVV10 at one k-point, without spin. A cell counts as relaxed if no force is over 0.15 eV/Å. A learned potential proposes how the ions follow a strain or a field, and directions in which it slides are pinned. That can leave one cell's modulus a fifth too high. The moduli are Voigt's averages, an upper bound. Neighbours are counted within 1.32 times the cation's usual distance to its three nearest anions, and their means are over the cations. The mean bond length averages each kind of bond's median. The formation energy is from the elements' crystals and molecules, whose runs had their own cutoff and k-meshes, with no correction. The electrons' responses are plain r²SCAN's. ε∞ is from our DFT code, by perturbation theory on a 3×3×3 mesh, with the cells as VASP had relaxed them. The ions' part of κ is VASP's, with Born charges from a finite field at one k-point. The spectrum is VASP's, of independent electrons on a 3×3×3 mesh, with the empty bands raised by HSE06's shift. Tauc's line is fitted where α is 30,000 to 200,000 per cm, and no gap is given where it ends well below the cells' lowest transitions. The index is at 633 nm, from our DFT code's ε∞, with that spectrum's dispersion.", "check_against_measurements": {"summary": "Against measurements on dense films and bulk glasses of oxides and oxynitrides, this method's mean error, and its root-mean-square error in a change, were: density 1% low and 5% (45 cases); Young's modulus 18% low and 21% (29 cases); index 1% high and 3% (34 cases); dielectric constant κ 3% low and 37% (76 cases); Tauc gap 13% low and 23% (31 cases, and 1 with no value). Over amorphous materials of all sorts, they were 1% high and 2% for 50 bond lengths, and 1% high and 13% for 53 coordination numbers. No formation energy or thermal conductivity was compared. Those cases had ε∞ from VASP's finite field at one k-point, so the index and κ with our DFT code's ε∞ haven't been compared with measurements.", "properties": {"density": {"bar": "met", "least_change_taken_as_resolved": "12%"}, "Young's modulus": {"bar": "missed, with an error in a change of 21% (23% among films), against a bar of 11% and 64% for predicting no change", "least_change_taken_as_resolved": "26%"}, "refractive index": {"bar": "missed, with an error in a change of 4.1% among films, against a bar of 3.5% and 19% for predicting no change", "least_change_taken_as_resolved": "7%"}, "dielectric constant κ": {"bar": "missed, with an error in a change of 37% (45% among films), against a bar of 15% and 90% for predicting no change", "least_change_taken_as_resolved": "57%"}, "mean bond length": {"bar": "missed, with an error in a change of 2.7% among films, against a bar of 2% and 22% for predicting no change", "least_change_taken_as_resolved": "4%"}, "mean coordination number": {"bar": "missed, with an error in a change of 13% (15% among films), against a bar of 10% and 69% for predicting no change", "least_change_taken_as_resolved": "17%"}}}, "atoms_in_the_cell": {"Ge": 5, "Hf": 8, "In": 6, "O": 58, "Zn": 23}, "density_g_per_cm3": 6.258, "youngs_modulus_gpa": 86.854, "mean_coordination": 4.69, "mean_bond_length_angstrom": 2.013, "formation_energy_ev_per_atom": -2.108, "static_dielectric_constant": 14.37, "refractive_index": 2.013, "bulk_modulus_gpa": 90.992, "shear_modulus_gpa": 32.386, "electronic_dielectric_constant": 3.902, "hse06_gap_between_levels_at_gamma_ev": 3.08, "failures": [], "structure_from_the_learned_potential": {"cubic_cell_side_angstrom": 10.927, "positions_angstrom": {"Ge": [[6.959, 6.814, 9.769], [4.594, 0.47, 8.28], [6.741, 3.983, 0.512], [2.103, 3.966, 7.22], [8.481, 7.707, 2.33]], "Hf": [[4.31, 2.024, 5.298], [9.375, 4.376, 2.76], [4.054, 9.702, 5.308], [5.247, 9.263, 2.249], [1.542, 5.0, 0.655], [1.696, 1.955, 10.025], [3.722, 2.72, 1.557], [1.999, 0.393, 3.002]], "In": [[9.603, 2.002, 0.284], [9.444, 0.812, 8.164], [9.829, 2.075, 4.596], [7.398, 10.206, 5.284], [4.528, 4.883, 9.399], [7.032, 1.562, 3.033]], "O": [[2.761, 8.309, 5.192], [7.273, 2.292, 0.992], [5.855, 6.441, 8.446], [10.418, 6.945, 6.049], [3.556, 1.875, 3.356], [10.421, 1.595, 6.531], [6.788, 7.826, 2.062], [8.142, 4.756, 6.801], [3.508, 4.961, 7.587], [9.514, 7.85, 0.913], [5.979, 6.115, 5.449], [9.701, 9.606, 8.814], [10.746, 5.284, 1.737], [0.723, 5.025, 7.387], [3.083, 0.394, 9.207], [8.466, 5.955, 9.382], [2.369, 5.793, 4.937], [8.3, 4.666, 0.987], [0.543, 6.218, 10.282], [10.533, 4.161, 4.532], [3.38, 6.003, 10.782], [8.517, 6.276, 3.422], [4.463, 7.2, 2.82], [7.902, 3.281, 4.007], [2.9, 0.378, 5.566], [4.894, 9.962, 7.201], [3.034, 3.524, 10.617], [6.264, 3.727, 9.73], [8.941, 8.885, 3.548], [0.976, 8.297, 7.783], [5.843, 9.032, 4.454], [1.797, 2.53, 8.113], [3.614, 10.017, 3.225], [4.546, 1.206, 0.647], [2.055, 1.22, 1.135], [4.399, 9.05, 0.504], [5.315, 4.052, 1.613], [0.431, 3.309, 10.825], [0.174, 0.747, 9.592], [1.836, 7.029, 1.757], [4.63, 1.902, 7.309], [6.17, 5.951, 0.152], [9.79, 2.475, 2.32], [9.106, 10.92, 0.758], [7.253, 8.535, 9.811], [8.783, 2.416, 9.324], [2.377, 4.167, 2.317], [6.506, 10.743, 1.978], [2.363, 3.161, 5.665], [8.598, 0.489, 4.02], [0.818, 1.424, 4.141], [5.973, 0.187, 9.337], [5.847, 0.841, 4.738], [5.076, 3.78, 5.033], [1.685, 9.266, 10.81], [0.581, 9.955, 2.614], [7.803, 0.01, 7.141], [8.006, 8.247, 6.448]], "Zn": [[6.85, 9.702, 8.276], [6.349, 0.728, 0.184], [1.592, 4.172, 4.082], [0.611, 8.483, 1.382], [9.661, 10.547, 2.58], [8.02, 4.024, 8.634], [6.901, 4.27, 5.31], [4.664, 5.973, 1.42], [4.151, 5.404, 5.615], [1.346, 1.373, 6.149], [2.926, 7.826, 0.172], [9.678, 5.92, 0.015], [9.056, 7.51, 4.924], [3.333, 10.619, 0.1], [6.091, 7.08, 3.885], [7.09, 6.584, 6.936], [0.871, 6.591, 8.548], [1.412, 7.276, 6.026], [2.628, 7.119, 3.495], [10.024, 4.997, 6.256], [0.75, 9.723, 9.23], [9.82, 8.323, 7.415], [8.875, 9.41, 10.575]]}}, "structure_relaxed_by_dft": {"cubic_cell_side_angstrom": 10.923, "positions_angstrom": {"Ge": [[6.959, 6.813, 9.783], [4.608, 0.478, 8.279], [6.742, 3.981, 0.51], [2.097, 3.965, 7.207], [8.477, 7.707, 2.331]], "Hf": [[4.297, 2.033, 5.297], [9.373, 4.381, 2.773], [4.063, 9.703, 5.296], [5.244, 9.258, 2.235], [1.538, 5.001, 0.653], [1.702, 1.948, 10.013], [3.719, 2.722, 1.557], [1.999, 0.397, 2.999]], "In": [[9.601, 2.021, 0.297], [9.432, 0.815, 8.165], [9.83, 2.07, 4.593], [7.399, 10.202, 5.268], [4.513, 4.863, 9.387], [7.007, 1.566, 3.035]], "O": [[2.758, 8.316, 5.174], [7.274, 2.288, 0.994], [5.84, 6.437, 8.468], [10.407, 6.947, 6.066], [3.546, 1.873, 3.355], [10.404, 1.611, 6.538], [6.783, 7.833, 2.061], [8.132, 4.755, 6.8], [3.499, 4.97, 7.575], [9.514, 7.851, 0.915], [5.971, 6.117, 5.452], [9.694, 9.598, 8.816], [10.749, 5.291, 1.746], [0.702, 5.003, 7.406], [3.096, 0.402, 9.212], [8.47, 5.962, 9.375], [2.348, 5.797, 4.948], [8.319, 4.646, 0.98], [0.545, 6.23, 10.284], [10.527, 4.163, 4.536], [3.384, 5.991, 10.776], [8.504, 6.266, 3.421], [4.46, 7.205, 2.822], [7.895, 3.284, 3.991], [2.91, 0.378, 5.579], [4.906, 9.959, 7.199], [3.035, 3.517, 10.605], [6.262, 3.724, 9.72], [8.939, 8.879, 3.562], [0.994, 8.297, 7.782], [5.846, 9.029, 4.443], [1.804, 2.515, 8.092], [3.623, 10.026, 3.222], [4.548, 1.201, 0.658], [2.047, 1.221, 1.126], [4.411, 9.027, 0.483], [5.314, 4.043, 1.62], [0.433, 3.311, 10.814], [0.177, 0.751, 9.565], [1.835, 7.021, 1.747], [4.633, 1.917, 7.308], [6.197, 5.935, 0.182], [9.815, 2.479, 2.329], [9.125, 0.004, 0.758], [7.245, 8.538, 9.812], [8.785, 2.419, 9.33], [2.365, 4.154, 2.313], [6.513, 10.737, 1.976], [2.368, 3.163, 5.648], [8.587, 0.496, 4.011], [0.82, 1.411, 4.16], [6.001, 0.195, 9.322], [5.825, 0.83, 4.738], [5.066, 3.786, 5.002], [1.69, 9.269, 10.802], [0.587, 9.947, 2.614], [7.814, 0.009, 7.12], [7.986, 8.24, 6.463]], "Zn": [[6.845, 9.677, 8.243], [6.355, 0.723, 0.179], [1.58, 4.168, 4.078], [0.603, 8.477, 1.371], [9.664, 10.548, 2.586], [8.019, 4.018, 8.628], [6.892, 4.269, 5.304], [4.672, 5.981, 1.417], [4.141, 5.409, 5.6], [1.344, 1.367, 6.172], [2.918, 7.816, 0.153], [9.678, 5.914, 0.021], [9.037, 7.489, 4.934], [3.335, 10.603, 0.108], [6.085, 7.084, 3.889], [7.071, 6.574, 6.95], [0.886, 6.586, 8.543], [1.409, 7.294, 6.024], [2.62, 7.112, 3.49], [10.017, 4.989, 6.264], [0.756, 9.733, 9.218], [9.796, 8.299, 7.436], [8.86, 9.421, 10.576]]}}, "run_times": ["r²SCAN response to a field in our DFT code, 4 runs (98 to 102 atoms): 32 to 39 s each on one H100."]}